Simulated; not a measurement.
{"formula": "PdZrF6", "space_group": "Fm-3m", "property": "electric field gradients and quadrupole couplings", "method": {"name": "r²SCAN", "program": "dft", "known_error": "In our tests on 74 crystals, none a known magnet or with a U, 83 quadrupole couplings lay typically 10% from the measured ones, but small ones can be far off, and in four salts with nearly degenerate d orbitals Fe's Mössbauer splittings were mostly 1.6 to 3 times too large."}, "notes": ["The gradients are for atoms at rest. Vzz is the tensor's principal value of largest size. A coupling is the size of eQVzz/h, for the isotope's tabulated quadrupole moment Q (Stone, IAEA, INDC(NDS)-0833, 2021).", "The gradients are those of the magnetic state, whose order, uneven filling of the orbitals or slight distortion can give a site a gradient or an asymmetry that the structure's symmetry forbids. Where it makes a site's atoms differ, the largest is given. An NQR line leaves out the hyperfine field of that order, which would split it.", "The remaining notes are on the crystal's structure and ground state.", "r²SCAN can choose the wrong magnetic order, or give one to a crystal that really has none."], "caution": "The crystal's structure or ground state is in some doubt; see the notes after the results.", "values": {"sites": {"Pd": {"Vzz_1e21_V_per_m2": 0.0}, "Zr": {"Vzz_1e21_V_per_m2": -0.058, "asymmetry": 0.0, "isotope": "91Zr", "quadrupole_coupling_size_MHz": 0.246, "highest_NQR_line_MHz": 0.074}, "F": {"Vzz_1e21_V_per_m2": 9.05, "asymmetry": 0.0, "Vzz_axis": "along ⟨100⟩ (along its bonds to Pd and Zr)"}}}, "structure": {"cell": {"a": 8.348}, "sites": [["Pd", "4a", 0, 0, 0], ["Zr", "4b", 0.5, 0.5, 0.5], ["F", "24e", 0.2591, 0, 0]], "relaxed_in": "r²SCAN", "starting_structure": "a calculated one from the Alexandria database"}, "ground_state": {"method": "r²SCAN", "program": "dft", "energy_above_hull_meV_per_atom": 46, "magnetic_order": "antiferromagnetic"}, "notes_on_the_results": {"notes": ["Among the atoms of F, Vzz lies along 3 different directions.", "By Löwdin's projections, F's p orbital along the axis of Vzz holds 1.79 electrons, and the two across it 1.91 each on average. These counts move charge from anions to cations, so they compare only between sites with like neighbours, and to about 0.03 electron. In our tests an imbalance of under 0.2 electron followed the gradient poorly.", "The remaining notes are on the crystal's structure and ground state.", "Another structure of this formula, one from the Materials Project in space group R-3, lies 6 meV per atom below the crystal.", "Without a U, the gap in r²SCAN of a compound with moments on an open d shell can be several times too narrow."]}, "run_times": {"this_property": ["r²SCAN single point with electric field gradients (16 atoms, 256 k-points, spin-polarised): 15 s on 16 vCPUs (AMD EPYC).", "r²SCAN single point (16 atoms, 256 k-points, spin-polarised): 19 s on 16 vCPUs (AMD EPYC).", "Together these used 9.1 vCPU-minutes."]}}